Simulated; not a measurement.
{"formula": "CsZnMnCl5", "space_group": "C2/c", "property": "magnetic ground state among collinear orders", "method": {"name": "r²SCAN+U+rVV10 (U = 1.7 eV on Mn)", "program": "dft", "known_error": "On oxides and halides with a U in our tests, it told rightly whether a magnet has a net moment or is an antiferromagnet in 158 of 184, missed measured ordered moments by 0.3 μB on average, and gave an order to 10 of 11 that really have none. Its competing phases and elements may have used any of our builds. Put on one zero, their energies agreed within 0.13 meV per atom in nine of ten, but about one magnetic run in fifty ended in another state."}, "notes": ["The moments are spins alone, and a site's is that within a sphere whose radius is about 0.4 of its atom's shortest bond.", "In our tests on five chlorides and bromides, the gap in r²SCAN with a U was up to 1.5 eV too narrow."], "caution": "Some of these results are doubtful; see the notes after them.", "values": {"magnetic_order": "antiferromagnetic", "kind_of_order_is_decided_in_this_method": true, "net_moment_μB_per_formula_unit": 0.0, "site_moments_μB": {"Mn": [4.42, -4.42]}, "list_of_orders": [{"order": "the ground state's order (spins opposed in all of the Mn–Mn pairs at 4.58 Å and all at 7.39 Å)", "energy_meV_per_magnetic_atom": -13.1}, {"order": "spins opposed in all of the Mn–Mn pairs at 4.58 Å and none at 7.39 Å", "energy_meV_per_magnetic_atom": -12.7}, {"order": "spins opposed in half of the Mn–Mn pairs at 4.58 Å and all at 7.39 Å", "energy_meV_per_magnetic_atom": -7.0}, {"order": "spins opposed in half of the Mn–Mn pairs at 4.58 Å and none at 7.39 Å", "energy_meV_per_magnetic_atom": -6.4}, {"order": "parallel spins", "energy_meV_per_magnetic_atom": 0}]}, "structure": {"cell": {"a": 8.85, "b": 11.838, "c": 9.155, "beta": 111.82}, "sites": [["Cs", "4e", 0, 0.3498, 0.25], ["Zn", "4e", 0, 0.6933, 0.25], ["Mn", "4a", 0, 0, 0], ["Cl", "4e", 0, 0.0652, 0.25], ["Cl", "8f", 0.1032, 0.1981, 0.6048], ["Cl", "8f", 0.1951, 0.4132, 0.9338]], "relaxed_in": "r²SCAN+U+rVV10 (U = 1.7 eV on Mn)", "starting_structure": "a calculated one from the Alexandria database"}, "ground_state": {"method": "r²SCAN+U+rVV10", "program": "dft", "energy_above_hull_meV_per_atom": 43}, "notes_on_the_results": {"notes": ["By their coarse meshes of k-points, the list's energies can be several meV off.", "Spins are opposed in all of the Mn–Mn pairs at 4.58 Å. The spins form alternating (1 0 −1) layers, 3.7 Å apart. The pairs that Cl bridges at over 140° are Mn–Cl–Mn at 4.58 Å (143°), all opposed.", "This is the lowest state found from six collinear starts. The list's distances and energies, per Mn, are from rougher runs with fewer k-points, on the structure relaxed from parallel spins. With the full k-points, and relaxed only where that promised a gain, this state lies 13.1 meV per Mn below parallel spins. Relaxing this order promised next to no gain, so its structure is the one to which the parallel start relaxed. The list leaves out further states, from −0.9 up."]}}